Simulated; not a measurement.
{"formula": "La2MgAu4Sn", "space_group": "P-3m1", "property": "Mössbauer parameters", "of": {"nucleus": "197Au"}, "method": {"name": "r²SCAN", "program": "dft", "known_error": "Those of linear gold(I) were 11 to 38% too small, and those of square-planar gold(III) up to 1.9 mm/s off, most of all where the measured one is near zero."}, "notes": ["Spin–orbit coupling is left out, which can move the gradients at and beside Au and Sn. In our tests it moved some heavy elements' by next to nothing, and Bi's in Bi₂Se₃ by over half.", "The line was fitted to shifts from −1.47 to +2.45 mm/s, so one outside that range may be further off."], "values": {"sites": {"Au1": {"isomer_shift_mm_per_s": null, "quadrupole_splitting_mm_per_s": -0.24, "Vzz_1e21_V_per_m2": -2.23, "asymmetry": 0, "Vzz_axis": "along c (towards a neighbouring Au)"}, "Au2": {"isomer_shift_mm_per_s": null, "quadrupole_splitting_mm_per_s": 0.34, "Vzz_1e21_V_per_m2": 3.21, "asymmetry": 0, "Vzz_axis": "along c (along its bonds to Au and La)"}}}, "structure": {"cell": {"a": 4.799, "c": 9.536}, "sites": [["La", "2d", "1/3", "2/3", 0.2567], ["Mg", "1a", 0, 0, 0], ["Au", "2d", "1/3", "2/3", 0.6096], ["Au", "2d", "1/3", "2/3", 0.9285], ["Sn", "1b", 0, 0, 0.5]], "relaxed_in": "r²SCAN", "starting_structure": "a calculated one from the Open Quantum Materials Database"}, "ground_state": {"method": "r²SCAN", "program": "dft", "energy_above_hull_meV_per_atom": 62, "magnetic_order": "none"}, "notes_on_the_results": {"notes": ["The parameters are for atoms at rest. Velocities are for the γ ray of 77.3 keV. The splitting has the sign of eQVzz, for the ground level's tabulated quadrupole moment Q of +547 mb (Stone, IAEA, INDC(NDS)-0833, 2021). A site's number counts its element's sites in the structure's order.", "At Au1 the isomer shift comes out as +5.18 mm/s.", "At Au2 the isomer shift comes out as +4.88 mm/s.", "By Löwdin's projections in the DFT code, Au1's d orbitals hold 9.61 electrons, and dxy + dx²−y² − (dxz + dyz)/2 − dz² is −0.03, with z along the axis of Vzz; Au2's d orbitals hold 9.70 electrons, and dxy + dx²−y² − (dxz + dyz)/2 − dz² is +0.02, with z along the axis of Vzz. These counts move charge from anions to cations, so they compare only between sites with like neighbours, and to about 0.03 electron. A positive imbalance makes Vzz more positive, but uneven p orbitals, which aren't counted, often outweigh it.", "The isomer shift is against a source in Pt, from the density at the nucleus by a straight line that is fitted to the measured shifts of 12 sites. It misses those by nearly a fifth of their range, so the shift isn't given as a value."]}, "run_times": {"this_property": ["r²SCAN single point with electric field gradients (8 atoms, 2,601 k-points): 2.3 min on 4 vCPUs (Intel Xeon).", "r²SCAN single point with electric field gradients on a coarser k-mesh as a check (8 atoms, 1,125 k-points): 88 s on 4 vCPUs (Intel Xeon).", "r²SCAN single point (8 atoms, 576 k-points): 25 s on 4 vCPUs (AMD EPYC).", "Together these used 17 vCPU-minutes."]}}